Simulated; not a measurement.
{"formula": "Ca2NiGe2", "space_group": "C2/m", "property": "relaxed structure and formation energy", "method": {"name": "r²SCAN", "program": "dft", "known_error": "On alloys and other crystals with few anions or none in our tests, it missed measured formation enthalpies by 0.05 eV per atom and volumes by 1.5% on average. Its competing phases and elements may have used any of our builds. Put on one zero, their energies agreed within 0.13 meV per atom in nine of ten, but about one magnetic run in fifty ended in another state."}, "notes": ["A learned potential took the relaxation's first steps, and DFT finished it. No distortion of lower symmetry was looked for, except any that an order of spins or orbitals brings, so the crystal may be unstable against one.", "The hull is built from a list of measured and predicted phases of these elements, in the same method. Most of those were relaxed by a learned potential and then loosely by DFT, which in a few left the potential's cell as it was.", "In our tests the cohesive energies of 22 transition metals missed by 0.4 eV per atom on average, and a compound carries its elements' errors in proportion.", "The states at the Fermi level are averaged over about 0.1 eV.", "A label such as Ca1 counts that element's sites, in the structure's order.", "The formation energy is relative to fcc Ca, ferromagnetic fcc Ni and diamond Ge.", "Our list of phases has no other structure of this formula, so none was compared."], "values": {"formation_energy_eV_per_atom": -0.636, "energy_above_hull_meV_per_atom": 17, "cohesive_energy_eV_per_atom": 3.95, "band_gap_eV": 0.0, "states_at_fermi_level_per_eV_per_atom": 0.44, "unenhanced_sommerfeld_coefficient_mJ_per_K2_per_mol_of_atoms": 1.03, "density_g_per_cm3": 4.57, "volume_Å3_per_atom": 20.66, "magnetic_order": "none", "dimensions_of_bonding": 3, "is_polar": false, "nearest_neighbours_Å": {"Ni–Ge": 2.41, "Ca–Ge": 2.99}, "neighbours": {"Ca1": "7 Ge at 3.00 to 3.27 Å, 4 Ni (2 at 3.09 and 2 at 3.14 Å) and 4 Ca (1 at 3.50, 1 at 3.69 and 2 at 3.71 Å)", "Ca2": "6 Ge at 2.99 to 3.19 Å, 2 Ni at 3.22 Å and 6 Ca at 3.53 to 3.77 Å", "Ni": "4 Ge (2 at 2.41, 1 at 2.48 and 1 at 2.50 Å) and 6 Ca (2 at 3.09, 2 at 3.14 and 2 at 3.22 Å)", "Ge1": "3 Ni (2 at 2.41 and 1 at 2.48 Å), 6 Ca at 2.99 to 3.27 Å and 1 Ge at 3.06 Å", "Ge2": "1 Ni at 2.50 Å, 1 Ge at 2.61 Å (Ni–Ge–Ge 117°) and 7 Ca at 3.00 to 3.19 Å"}, "shortest_distances_of_other_pairs_Å": {"Ni–Ni": 3.44}, "lowest_mixture_of_other_formulas": [{"formula": "CaNiGe", "space_group": "P2_1/c", "share_of_atoms": 0.6, "formation_energy_eV_per_atom": -0.585, "structure_is_from": "Alexandria"}, {"formula": "CaGe", "space_group": "Cmcm", "share_of_atoms": 0.4, "formation_energy_eV_per_atom": -0.757, "structure_is_from": "the Materials Project"}], "energy_above_that_mixture_meV_per_atom": 17}, "structure": {"cell": {"a": 10.699, "b": 4.266, "c": 10.323, "beta": 118.71}, "sites": [["Ca", "4i", 0.0026, 0, 0.3316], ["Ca", "4i", 0.1874, 0, 0.1084], ["Ni", "4i", 0.2776, 0, 0.642], ["Ge", "4i", 0.3382, 0, 0.4384], ["Ge", "4i", 0.4919, 0, 0.1221]], "relaxed_in": "r²SCAN", "before_relaxation": {"source": "a calculated one, made by putting other elements into a structure from the Materials Project or the Crystallography Open Database and relaxing it with the learned potential PET-OMat", "space_group": "C2/m", "cell": {"a": 10.67, "b": 4.3, "c": 10.426, "beta": 118.11}, "sites": [["Ca", "4i", 0.0023, 0, 0.332], ["Ca", "4i", 0.1879, 0, 0.109], ["Ni", "4i", 0.2792, 0, 0.6468], ["Ge", "4i", 0.3346, 0, 0.4376], ["Ge", "4i", 0.4923, 0, 0.1228]]}}, "notes_on_the_results": {"notes": ["The relaxed crystal is itself among the listed phases, one from OQMD.", "No lower state came from starting with parallel or opposed spins."]}, "run_times": {"relaxation_and_ground_state": ["The learned potential PET-OMat, first guess at the structure, which DFT may not use (10 atoms): 7 s on 4 vCPUs (AMD EPYC).", "r²SCAN single point, 2 runs (10 atoms, spin-polarised): 3 s (60 k-points) and 4 s (192 k-points, light settings) on one H100 GPU.", "r²SCAN single point, 6 runs: from 8 s (10 atoms, 192 k-points, light settings) to 65 s (10 atoms, 192 k-points, spin-polarised, light settings) on 4 vCPUs, summing to 3.6 min.", "r²SCAN single point, 4 runs (spin-polarised, light settings): from 9 s (10 atoms, 192 k-points) to 20 s (20 atoms, 96 k-points) on 16 vCPUs, summing to 59 s.", "r²SCAN relaxation (10 atoms, 240 k-points, 6 steps): 4 s on one H100 GPU.", "r²SCAN single point with band energies (10 atoms, 240 k-points, bands at 282 k-points): 3 s on one H100 GPU.", "Together these used 30 vCPU-minutes and 13 s of an H100."]}}